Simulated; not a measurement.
{"title": "Dissociative adsorption, on bare Ru(0001): NH₃ dissociates at a bond to H", "sort": "dissociative adsorption", "process": "Steps of this sort occur in chemical vapour and atomic layer deposition. These molecules and this surface are one of many combinations that were calculated for comparison, and need not be a working process.", "equation": "NH₃ → NH₂* + H*", "notation": "A star marks what is bound to the surface.", "surface": "bare Ru(0001)", "molecules": ["NH₃, ammonia"], "series": [{"series": "on several surfaces: NH₃ dissociates at a bond to H", "what_changes": "the surface", "here": "bare Ru(0001)"}, {"series": "on bare Ru(0001): HY dissociates at a bond to H", "what_changes": "the molecule HY", "here": "NH₃"}], "method": {"slab": "The slab was cut from the bulk crystal, with 4 atomic layers. The lowest 2 are held at the bulk's places. The cell has r²SCAN+rVV10's own lattice constants. For this record DFT relaxed all but the 32 held atoms of the slab's 64 (Ru₆₄), in a periodic cell of 10.79 by 10.79 Å at 120° (1.01 nm²) that is 22.5 Å high.", "dft": "Plane-wave PAW DFT in our DFT code, with a cutoff of 510 eV (around which the plane waves fade out), a 3×3 mesh of k-points shifted from Γ by 0.5 and 0.5 of a step, Gaussian smearing of 0.2 eV and a dipole correction. Each gas is one molecule in a box, at the same cutoff. Structures were converged on r²SCAN+rVV10's own forces, to 0.03 eV/Å unless a doubt says otherwise, by our optimiser, in which a learned potential only chooses the next point. Each energy is then a single point with a search for lower electronic states, magnetic ones included. The values in rev-vdW-DF2 and RPBE are such single points on r²SCAN+rVV10's structures, and not those methods' own minima or saddles. RPBE has no dispersion term, so can put a state that dispersion binds, as it does a large adsorbed molecule, far too high.", "search": "Paths were searched with the potential PET-MAD (PET-MAD-S 1.6, learned from r²SCAN without spin), with D3(BJ) added. From 3 choices of reacting atoms it relaxed 202 poses with the bonds half made, tried to climb from 14 of them to saddles, and drove the bonds from 20 other starts, and found 34 paths, repeats included. The choices were of these sorts: over one Ru atom; with the molecule's H brought to a Ru atom bonded to nine Ru, and its N to a Ru atom bonded to nine Ru. A second learned potential made 133 further searches for saddles and relaxed 200 poses of the adsorbed gas. 6 of the lowest paths were then tried in DFT. The record gives one that runs downhill from the gas if there is one, and otherwise the lowest, preferring those without side reactions. Each saddle has a negative curvature in DFT, and was followed down on both sides. A lower path, or another reaction altogether, may exist. Any barrier between the gas and the path's start wasn't searched for in DFT.", "zero_point_terms": "They are harmonic, from the vibrations of 5 atoms at and around the reacting bonds, with all the others held. Each is for r²SCAN+rVV10's own states, and needn't suit a method whose value is between others.", "warnings": "The optimiser's points go through the program's interface for dynamics, which can warn of a trajectory's energy whenever the search jumps to an unrelated structure. A real change of electronic state at a given structure shows against its single point, and is then listed as a doubt."}, "known_errors": ["This sort of step missed our check against measurements. Against 10 barriers from the gas to the dissociation of H₂, CH₄ and NH₃ on elemental metals, derived from experiments, r²SCAN+rVV10 was off by 0.34 eV on average (55% of their mean size), and too low in 9. Of 24 differences over 0.3 eV between those cases, r²SCAN+rVV10 had the right sign in 24, and was off by 0.26 eV (35%) on average. Most of the references are for a rigid face, where ours relaxes. That of H₂ on Ru is on the way in from the gas, where ours is a later saddle. No precursor was checked.", "In 97 random steps of this kind, searched with one potential, a second search with twice the tries found a path more than 0.1 eV lower, or one with no barrier, in 16, where barriers averaged 0.9 eV. Three slower ones hadn't ended, and neither search can find a mechanism that wasn't among its routes.", "On our structures, mostly of non-metals, VASP's single points repeated 133 of r²SCAN+rVV10's barriers to 0.008 eV on average (1% of their mean size), and 159 reaction energies to 0.012 eV (1%). A finer k-mesh moved such values by under 0.01 eV on average (under 1%), and by 0.17 eV at most.", "Energies are electronic ones, extrapolated to no smearing, with no zero-point, thermal or entropy terms and no spin–orbit coupling. They hold for this slab and coverage, and the slab's size wasn't varied for this case."], "reacting_bonds": {"site_and_mechanism": "over one Ru atom (as the search began, since a pair that it drew together doesn't meet on the path)", "bonds_to_break": ["H66–N65"], "pairs_that_the_search_drew_together": ["H66–Ru55", "N65–Ru55"]}, "outcome": "One saddle was found on the path.", "values": [{"quantity": "barrier", "definition": "The energy of the saddle less that of the path's start.", "eV": {"r²SCAN+rVV10": 1.23, "rev-vdW-DF2": 1.2, "RPBE": 1.35}, "agreement": "The slab's 2 methods with dispersion span 0.03 eV, or 2% of r²SCAN+rVV10's value.", "zero_point_term_to_add_eV": {"r²SCAN+rVV10": -0.18}}, {"quantity": "saddle's energy from the gas", "definition": "The energy of the saddle less that of the reactants apart. It's negative where the saddle lies below the gas's level.", "eV": {"r²SCAN+rVV10": -0.06, "rev-vdW-DF2": 0.02, "RPBE": 0.72}, "agreement": "The slab's 2 methods with dispersion lie on both sides of zero, and span 0.08 eV. RPBE, without dispersion, has the opposite sign to r²SCAN+rVV10.", "zero_point_term_to_add_eV": {"r²SCAN+rVV10": -0.07}}, {"quantity": "reverse barrier", "definition": "The energy of the saddle less that of the path's end.", "eV": {"r²SCAN+rVV10": 1.44, "rev-vdW-DF2": 1.35, "RPBE": 1.34}, "agreement": "The slab's 2 methods with dispersion span 0.09 eV, or 6% of r²SCAN+rVV10's value.", "zero_point_term_to_add_eV": {"r²SCAN+rVV10": -0.03}}, {"quantity": "adsorption energy", "definition": "The energy of the path's start less that of the reactants apart. It's negative where the gas binds, before it reacts. Only places near the reacting sites were searched.", "eV": {"r²SCAN+rVV10": -1.29, "rev-vdW-DF2": -1.17, "RPBE": -0.63}, "agreement": "The slab's 2 methods with dispersion agree on the sign, and span 0.12 eV, or 9% of r²SCAN+rVV10's value. RPBE, without dispersion, has the same sign as r²SCAN+rVV10.", "zero_point_term_to_add_eV": {"r²SCAN+rVV10": 0.11}}, {"quantity": "reaction energy", "definition": "The energy of the path's end less that of the reactants apart. It's negative where the step releases energy. The product is the minimum in which this path ends, and may not be the lowest.", "eV": {"r²SCAN+rVV10": -1.5, "rev-vdW-DF2": -1.33, "RPBE": -0.62}, "agreement": "The slab's 2 methods with dispersion agree on the sign, and span 0.17 eV, or 11% of r²SCAN+rVV10's value. RPBE, without dispersion, has the same sign as r²SCAN+rVV10.", "zero_point_term_to_add_eV": {"r²SCAN+rVV10": -0.05}}], "rate_constants": {"about": "log₁₀ of rates in s⁻¹ over one saddle at one site, by harmonic transition-state theory. Each takes its method's energies, and r²SCAN+rVV10's quantum vibrations of the atoms that the zero-point terms cover, with those under 50 cm⁻¹ raised to that. The spread is that of the methods with dispersion. It isn't the whole error, since tunnelling, other paths, anharmonic motion and the other atoms' entropy are left out. None is given where a barrier is too low for the theory, or from a molecule that the method binds by under 3kT. They haven't been checked against measurements, and aren't rates of growth or etching.", "tables": [{"of": "From the gas over the saddle. It's for a free site and an ideal gas at 1 Torr, and holds while adsorbed molecules mostly desorb again. None is given where they would mostly fill the site.", "rates": [{"celsius": 300, "log10_per_second": {"r²SCAN+rVV10": null, "rev-vdW-DF2": 2.7, "RPBE": -3.4}}, {"celsius": 400, "log10_per_second": {"r²SCAN+rVV10": 3.3, "rev-vdW-DF2": 2.7, "RPBE": -2.5}, "spread_in_decades": 0.6}]}, {"of": "From the path's start over the saddle. The molecule can desorb instead, so this doesn't rank gases by how readily they react.", "rates": [{"celsius": 100, "log10_per_second": {"r²SCAN+rVV10": -2.2, "rev-vdW-DF2": -1.7, "RPBE": -3.7}, "spread_in_decades": 0.5}, {"celsius": 200, "log10_per_second": {"r²SCAN+rVV10": 0.9, "rev-vdW-DF2": 1.2, "RPBE": -0.4}, "spread_in_decades": 0.3}, {"celsius": 300, "log10_per_second": {"r²SCAN+rVV10": 2.9, "rev-vdW-DF2": 3.1, "RPBE": 1.8}, "spread_in_decades": 0.2}, {"celsius": 400, "log10_per_second": {"r²SCAN+rVV10": 4.3, "rev-vdW-DF2": 4.5, "RPBE": 3.4}, "spread_in_decades": 0.2}]}, {"of": "Backwards from the path's end over the saddle.", "rates": [{"celsius": 100, "log10_per_second": {"r²SCAN+rVV10": -5.9, "rev-vdW-DF2": -4.8, "RPBE": -4.6}, "spread_in_decades": 1.1}, {"celsius": 200, "log10_per_second": {"r²SCAN+rVV10": -1.8, "rev-vdW-DF2": -0.9, "RPBE": -0.7}, "spread_in_decades": 0.9}, {"celsius": 300, "log10_per_second": {"r²SCAN+rVV10": 0.9, "rev-vdW-DF2": 1.7, "RPBE": 1.8}, "spread_in_decades": 0.8}, {"celsius": 400, "log10_per_second": {"r²SCAN+rVV10": 2.8, "rev-vdW-DF2": 3.4, "RPBE": 3.5}, "spread_in_decades": 0.6}]}]}, "notes": ["A separate search over sites and conformers found no product of this equation alone that lies more than 0.05 eV below this path's."], "states": {"about": "All of these are r²SCAN+rVV10's, unless a key names another method. An atom's number is its place in the cell, and a bonded neighbour is any atom within about 1.3 times the sum of the covalent radii, which at a saddle can be a mere contact. Energies count from the surface before the step, with any arriving gas far away. An imaginary wavenumber is from DFT's curvature along a direction that the optimiser's model gave, so its size is a lower limit. Stiff vibrations are the harmonic ones above 1300 cm⁻¹, of the atoms around the reacting bonds alone. Where a molecule has no bound empty level, its LUMO is a state of its box. A d band's centre is taken from 10 eV below the Fermi level to 5 eV above. The dipole is the whole cell's, and is positive where its positive end is on top.", "in_order": [{"state": "the surface before the step", "is": "a minimum", "bonded_neighbours_Å": {"Ru55": "9 Ru at 2.57 to 2.70"}, "bader_charges_e": {"Ru55": -0.06}, "work_function_eV": 5.15, "d_band_centres_from_the_fermi_level_eV": {"Ru55": -1.65}, "dipole_e_Å": 0.02}, {"state": "the arriving gas", "is": "a molecule of NH₃", "lengths_Å": {"H66–N65": 1.01}, "stiff_vibrations_per_cm": [1669, 1671, 3472, 3592, 3593], "bonded_neighbours_Å": {"N65": "H67 1.01, H66 1.01, H68 1.01", "H66": "N65 1.01"}, "bader_charges_e": {"N65": -1.05, "H66": 0.35}, "homo_lumo_gap_eV": {"r²SCAN+rVV10": 6.23}}, {"state": "the path's start", "is": "a minimum", "energy_eV": -1.29, "lengths_Å": {"H66–N65": 1.02, "H66–Ru55": 2.73, "N65–Ru55": 2.2}, "stiff_vibrations_per_cm": [1625, 1626, 3413, 3536, 3539], "bonded_neighbours_Å": {"Ru55": "N65 2.20, 9 Ru at 2.62 to 2.73", "N65": "H68 1.02, H67 1.02, H66 1.02, Ru55 2.20", "H66": "N65 1.02"}, "bader_charges_e": {"Ru55": 0.12, "N65": -1.08, "H66": 0.4, "sum over the atoms from the gas": 0.13}, "work_function_eV": 4.29, "dipole_e_Å": 0.5}, {"state": "the saddle", "is": "a saddle", "energy_eV": -0.06, "lengths_Å": {"H66–N65": 1.41, "H66–Ru55": 3.23, "N65–Ru55": 2.2}, "imaginary_wavenumber_per_cm": 1247, "stiff_vibrations_per_cm": [1539, 1763, 3407, 3501], "bonded_neighbours_Å": {"Ru55": "N65 2.20, 9 Ru at 2.62 to 2.75", "N65": "H67 1.02, H68 1.02, Ru50 2.18, Ru55 2.20", "H66": "Ru50 1.70"}, "bader_charges_e": {"Ru55": 0.1, "N65": -1.05, "H66": 0.12, "sum over the atoms from the gas": -0.12}, "work_function_eV": 4.47, "dipole_e_Å": 0.4, "other_bonds_since_the_reactants": "Ru50–N65 and Ru50–H66 formed"}, {"state": "the path's end", "is": "a minimum", "energy_eV": -1.5, "lengths_Å": {"H66–N65": 2.93, "H66–Ru55": 4.21, "N65–Ru55": 2.09}, "stiff_vibrations_per_cm": [1556, 3432, 3516], "bonded_neighbours_Å": {"Ru55": "N65 2.09, 9 Ru at 2.61 to 2.74", "N65": "H67 1.02, H68 1.02, Ru55 2.09, Ru50 2.11", "H66": "Ru50 1.86, Ru61 1.90, Ru62 1.91"}, "bader_charges_e": {"Ru55": 0.16, "N65": -1.11, "H66": -0.29, "sum over the atoms from the gas": -0.63}, "work_function_eV": 4.69, "dipole_e_Å": 0.27, "other_bonds_since_the_reactants": "Ru50–N65, Ru50–H66, Ru61–H66 and Ru62–H66 formed"}]}, "structures": {"about": "Positions in Å of the reacting groups and the atoms that hold them, with the vacuum along +z. The slab is periodic in its plane, so two bonded atoms may be printed a cell apart. The minima and saddles are r²SCAN+rVV10's.", "the path's start": "Ru50 -0.01 3.09 12.29; Ru55 1.35 5.45 12.36; Ru61 -1.36 0.78 12.31; Ru62 -2.69 3.12 12.31; N65 1.34 5.45 14.56; H66 0.83 4.66 14.92; H67 2.30 5.40 14.91; H68 0.91 6.30 14.91", "the saddle": "Ru50 -0.01 3.12 12.39; Ru55 1.33 5.41 12.36; Ru61 -1.36 0.76 12.31; Ru62 -2.72 3.12 12.31; N65 0.64 4.29 14.12; H66 -0.16 3.13 14.09; H67 1.39 3.95 14.71; H68 -0.01 4.83 14.70", "the path's end": "Ru50 0.03 3.16 12.41; Ru55 1.32 5.43 12.36; Ru61 -1.36 0.76 12.32; Ru62 -2.74 3.12 12.32; N65 0.67 4.36 14.03; H66 -1.34 2.34 13.38; H67 1.39 3.97 14.63; H68 -0.05 4.75 14.63"}, "run_times": ["search for the step's paths with the learned potential PET-MAD and D3(BJ) (68 atoms): 792 s on 16 vCPUs (AMD EPYC).", "first guesses at the step's saddles with the learned potential PET-MAD and D3(BJ) (68 atoms): 116 s on 16 vCPUs (Intel Xeon).", "searches for saddles and their ends with a learned potential, and not DFT, 3 runs (68 atoms): 7 to 119 s each on one shared H100.", "turning groups about their bonds, with no energies: 1 s on 4 vCPUs (AMD EPYC).", "relaxations with a learned potential, and not DFT, 2 runs (68 atoms): 10 to 24 s each on one shared H100.", "checks of the proposed structures with the learned potential PET-MAD and D3(BJ), 2 runs (68 atoms): 14 to 35 s each on 8 vCPUs (Intel Xeon).", "r²SCAN+rVV10 relaxation in our DFT code, with the learned potential PET-MAD choosing the steps, 6 runs (64 to 68 atoms): 63 to 141 s each on 16 vCPUs (AMD EPYC, Intel Xeon).", "r²SCAN+rVV10 single point in our DFT code, with a search for lower electronic states, 9 runs (64 to 68 atoms): 371 to 872 s each on 16 vCPUs (AMD EPYC, Intel Xeon).", "r²SCAN+rVV10 relaxation of a molecule in our DFT code, with the learned potential PET-MAD choosing the steps (4 atoms): 14 s on 8 vCPUs (AMD EPYC).", "r²SCAN+rVV10 single point of a molecule in our DFT code, with a search for lower electronic states (4 atoms): 14 s on 8 vCPUs (AMD EPYC).", "r²SCAN+rVV10 search for saddles and their ends in our DFT code, with the learned potential PET-MAD choosing the steps (68 atoms): 1,914 s on 16 vCPUs (AMD EPYC).", "search for the lowest product with the learned potential PET-MAD and D3(BJ) (68 atoms): 160 s on 16 vCPUs (Intel Xeon).", "rev-vdW-DF2 single point of a molecule in our DFT code, with a search for lower electronic states (4 atoms): 11 s on 8 vCPUs (AMD EPYC).", "RPBE single point of a molecule in our DFT code, with a search for lower electronic states (4 atoms): 7 s on 8 vCPUs (AMD EPYC).", "rev-vdW-DF2 single point in our DFT code, with a search for lower electronic states (64 atoms): 184 s on 16 vCPUs (AMD EPYC).", "RPBE single point in our DFT code, with a search for lower electronic states (64 atoms): 156 s on 16 vCPUs (AMD EPYC).", "rev-vdW-DF2 single points on 3 structures in our DFT code, with a search for lower electronic states (68 atoms): 840 s on 16 vCPUs (AMD EPYC).", "RPBE single points on 3 structures in our DFT code, with a search for lower electronic states (68 atoms): 1,037 s on 16 vCPUs (Intel Xeon).", "r²SCAN+rVV10 force constants by finite differences in our DFT code, 4 runs (64 to 68 atoms): 118 to 980 s each on 16 vCPUs (AMD EPYC, Intel Xeon).", "r²SCAN+rVV10 force constants by finite differences in our DFT code (4 atoms): 47 s on 8 vCPUs (AMD EPYC)."]}